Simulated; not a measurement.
{"formula": "Ag2Au3Ga", "space_group": "C2/c", "property": "optical response and colour of a metal", "method": {"name": "r²SCAN", "program": "dft", "known_error": "In our tests on 21 metals, its reflectance near 633 nm missed the measured one by 4 percentage points in the median, but by 19 to 28 in copper, TiN and AuAl₂, and in an earlier test by 38 in VN."}, "notes": ["The spectrum is that of independent particles, without local fields or spin–orbit coupling. The free electrons' damping isn't calculated, but taken as 0.1 eV. The transitions between bands are smeared by 0.1 eV, and their lifetimes, which would smooth peaks and dips, are left out.", "A reflectance is a flat surface's at normal incidence, and the colour is that of its mirror reflection in daylight. They and ε are means over polarisations. The film is free-standing and has that mean ε, and the sunlight is AM1.5G. The sphere is far smaller than the wavelength, and a value for a range is a mean over photon energy.", "r²SCAN puts the filled d bands of Ag and Au too high, so any transitions from them begin too low, in a true metal by some tenths of an eV.", "The lowest plasmon is taken as the first energy at which ε₁ rises through zero with an ε₂ under 2, or under 5 if that zero is sharp."], "structure": {"cell": {"a": 7.269, "b": 8.043, "c": 7.283, "beta": 102.15}, "sites": [["Ag", "8f", 0.1284, 0.2383, 0.1296], ["Au", "4e", 0, 0.9107, 0.25], ["Au", "8f", 0.2252, 0.421, 0.4926], ["Ga", "4e", 0, 0.5931, 0.25]], "relaxed_in": "r²SCAN", "starting_structure": "a calculated one from the Alexandria database"}, "values": {"unscreened_plasma_energy_of_free_electrons_eV": 6.86, "least_unscreened_plasma_energy_over_polarisations_eV": 6.74, "polarisation_of_plasmon_and_onset": "none, as they are those of the mean ε", "lowest_plasmon_eV": null, "interband_onset_eV": null, "reflectance_percent": {"450 nm": 57, "550 nm": 81, "633 nm": 85, "650 nm": 85}, "permittivity_at_633_nm": {"ε1": -20, "ε2": 8.2}, "interband_ε2": {"0.5 eV": 109, "0.75 eV": 63, "1 eV": 36, "1.25 eV": 24, "1.5 eV": 17, "2 eV": 7.1, "3 eV": 6.4, "5 eV": 4.4}, "plasmonic_quality_−ε1/ε2_at_633_nm": 2.4, "colour_CIELAB": {"L*": 92, "a*": -4, "b*": 18, "C*": 18}, "sunlight_absorbed_by_an_opaque_piece_percent": 20, "daylight_through_a_10_nm_film_percent": 41, "width_of_hyperbolic_range_eV": 0.0, "absorption_of_a_small_sphere_in_water_um2_per_um3": {"400 to 700 nm": 27, "700 to 1350 nm": 1.8}, "mean_interband_ε2_from_800_to_2500_nm": 45}, "ground_state": {"method": "r²SCAN", "program": "dft", "energy_above_hull_meV_per_atom": 22, "magnetic_order": "none"}, "notes_on_the_results": {"notes": ["The free electrons' plasma energy is 6.86 eV (7.1 at 4° from a, 6.8 along b and 6.7 nearly perpendicular to the ab plane). The mean ε₁ first rises through zero at 6.08 eV, but with an ε₂ of 3.9 that is too damped to count as a plasmon. With such a loss a zero counts only if its width is under a fifth of its energy, and this one's width is more than that energy. The mean ε has no plasmon up to 23 eV.", "Up to 8 eV, the mean ε₂ of the transitions between bands has a local peak of 7.3 at 3.3 eV. It is already over 1 at 0.3 eV, the lowest energy that is looked at, so no onset is given.", "The absorption of a small sphere of it in water has no strong, clear peak between 0.5 and 5 eV, but rises to 89 μm² per μm³ by 5 eV. The sphere's plasmon needs ε₁ near −3.5 and a small ε₂.", "From 6.79 eV to 7.75 eV, ε₁ is negative for one polarisation and positive for another, and that is the widest of several such stretches. But to count as hyperbolic it has to be larger in size than ε₂ in both, and no such range is 0.05 eV wide. Within that stretch it comes nearest at 7.48 eV, where ε is −0.16 + 3.3i at 32° from a and 0.13 + 3.5i along b."]}, "run_times": {"this_property": ["r²SCAN single point with independent-particle optics (12 atoms, 288 k-points, 72-point k-mesh for the optics, 173 bands, k·p interpolation between the k-points): 45 s on 16 vCPUs (AMD EPYC)."]}}